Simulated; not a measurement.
{"material": "amorphous Hf₅₈La₃₅Y₇ oxide", "family": "amorphous high-κ oxides", "design": {"base": "Hf", "second": "La", "second_percent": 35, "third": "Y", "third_percent": 7, "fourth": null, "fourth_percent": 0, "nitrogen": 0}, "nominal_atomic_percent": {"Hf": 20.79, "La": 12.54, "O": 64.16, "Y": 2.51}, "method": "One cell of this glass, which learned potentials quenched from the melt and DFT then relaxed. One cell's values scatter about the glass's. Springs kept the hot anions from pairing. So fast a quench leaves more disorder than a real glass has, and the composition may really crystallise or unmix. VASP then calculated the cells in r²SCAN+rVV10 at one k-point, without spin. A cell counts as relaxed if no force is over 0.15 eV/Å. A learned potential proposes how the ions follow a strain or a field, and directions in which it slides are pinned. That can leave one cell's modulus a fifth too high. The moduli are Voigt's averages, an upper bound. Neighbours are counted within 1.32 times the cation's usual distance to its three nearest anions, and their means are over the cations. The mean bond length averages each kind of bond's median. The formation energy is from the elements' crystals and molecules, whose runs had their own cutoff and k-meshes, with no correction. The electrons' responses are plain r²SCAN's. The spectrum is of independent electrons on a finer mesh, with the empty bands raised by HSE06's shift. Tauc's line is fitted where α is 30,000 to 200,000 per cm, and no gap is given where it ends well below the cells' lowest transitions. The index is at 633 nm, from ε∞ in a finite field, with that spectrum's dispersion.", "check_against_measurements": {"summary": "Against measurements on dense films and bulk glasses of oxides and oxynitrides, this method's mean error, and its root-mean-square error in a change, were: density 1% low and 5% (45 cases); Young's modulus 18% low and 21% (29 cases); index 1% high and 3% (34 cases); dielectric constant κ 3% low and 37% (76 cases); Tauc gap 13% low and 23% (31 cases, and 1 with no value). Over amorphous materials of all sorts, they were 1% high and 2% for 50 bond lengths, and 1% high and 13% for 53 coordination numbers. No formation energy or thermal conductivity was compared.", "properties": {"density": {"bar": "met", "least_change_taken_as_resolved": "12%"}, "Young's modulus": {"bar": "missed, with an error in a change of 21% (23% among films), against a bar of 11% and 64% for predicting no change", "least_change_taken_as_resolved": "26%"}, "refractive index": {"bar": "missed, with an error in a change of 4.1% among films, against a bar of 3.5% and 19% for predicting no change", "least_change_taken_as_resolved": "7%"}, "dielectric constant κ": {"bar": "missed, with an error in a change of 37% (45% among films), against a bar of 15% and 90% for predicting no change", "least_change_taken_as_resolved": "57%"}, "Tauc gap": {"bar": "missed, with an error in a change of 23%, against a bar of 9% and 39% for predicting no change", "least_change_taken_as_resolved": "26%"}, "mean bond length": {"bar": "missed, with an error in a change of 2.7% among films, against a bar of 2% and 22% for predicting no change", "least_change_taken_as_resolved": "4%"}, "mean coordination number": {"bar": "missed, with an error in a change of 13% (15% among films), against a bar of 10% and 69% for predicting no change", "least_change_taken_as_resolved": "17%"}}}, "known_limit": "In the comparison with measurements, five of nine films with much La or Zr had a calculated κ of 1.6 to 1.8 times the measured one, though two of LaLuO₃ had a third too little. So a rise in κ that comes from adding either may not be real.", "atoms_in_the_cell": {"Hf": 21, "La": 12, "O": 63, "Y": 2}, "density_g_per_cm3": 7.69, "youngs_modulus_gpa": 106.047, "mean_coordination": 6.229, "mean_bond_length_angstrom": 2.236, "formation_energy_ev_per_atom": -3.756, "bulk_modulus_gpa": 96.758, "shear_modulus_gpa": 40.251, "failures": [], "structure_from_the_learned_potential": {"cubic_cell_side_angstrom": 11.259, "positions_angstrom": {"Hf": [[9.777, 2.305, 9.277], [7.078, 5.023, 0.483], [0.496, 1.768, 6.299], [10.021, 6.186, 1.845], [3.64, 10.787, 0.748], [8.677, 10.058, 1.811], [5.06, 8.478, 10.744], [8.927, 7.153, 6.76], [0.25, 2.979, 0.653], [8.596, 2.337, 1.719], [3.882, 5.537, 10.62], [4.647, 6.612, 2.281], [2.197, 8.192, 9.171], [8.526, 0.542, 5.107], [8.582, 7.713, 10.391], [3.45, 3.047, 5.916], [0.65, 5.75, 10.536], [10.367, 8.642, 4.271], [7.54, 7.154, 3.187], [6.102, 1.501, 6.836], [10.492, 9.944, 7.804]], "La": [[2.825, 2.184, 9.455], [6.791, 9.449, 7.518], [6.576, 0.994, 10.622], [9.31, 3.737, 4.866], [6.905, 4.686, 8.219], [2.807, 10.447, 6.09], [0.795, 0.72, 3.06], [4.442, 2.68, 2.018], [5.408, 9.942, 3.765], [0.706, 4.914, 7.204], [4.007, 7.154, 5.77], [1.729, 4.678, 3.372]], "O": [[10.007, 0.278, 9.071], [9.797, 1.865, 0.043], [9.155, 9.504, 11.186], [5.442, 4.367, 10.14], [2.206, 6.94, 11.052], [6.529, 0.127, 5.4], [5.033, 9.228, 6.234], [1.922, 2.632, 1.79], [3.284, 9.126, 4.291], [0.258, 7.02, 3.262], [5.549, 10.304, 0.199], [0.874, 6.617, 8.756], [4.127, 7.141, 9.312], [10.941, 3.955, 10.047], [3.04, 6.583, 3.476], [9.083, 10.287, 3.9], [1.978, 2.821, 7.4], [5.237, 3.405, 6.93], [10.561, 2.668, 2.416], [10.395, 1.35, 4.939], [8.397, 7.845, 4.959], [10.415, 11.082, 1.733], [2.341, 4.34, 10.081], [0.672, 11.153, 7.001], [3.751, 4.974, 1.36], [6.726, 2.984, 0.952], [8.921, 4.372, 1.127], [8.994, 5.663, 3.512], [2.527, 8.411, 7.241], [2.048, 1.512, 5.036], [0.436, 4.999, 1.263], [7.882, 5.794, 9.978], [6.784, 8.544, 9.787], [10.547, 2.838, 7.509], [3.384, 9.589, 10.165], [8.072, 6.822, 1.073], [4.128, 1.142, 6.545], [7.003, 8.986, 2.427], [7.009, 6.856, 7.196], [7.903, 2.255, 6.285], [7.879, 2.708, 9.218], [1.053, 1.504, 10.606], [10.637, 8.365, 6.296], [6.2, 0.336, 8.408], [4.145, 1.322, 11.161], [10.403, 6.916, 11.141], [0.37, 3.829, 5.147], [6.367, 5.488, 2.431], [5.622, 7.377, 3.966], [5.449, 6.655, 0.315], [9.178, 8.303, 8.482], [1.731, 10.313, 1.234], [7.7, 0.498, 1.343], [4.07, 8.545, 1.548], [9.499, 5.316, 6.768], [0.701, 9.772, 4.011], [8.114, 2.039, 3.621], [9.477, 8.154, 2.483], [8.861, 10.572, 6.731], [0.553, 9.417, 9.337], [2.799, 5.039, 6.082], [4.111, 0.315, 2.523], [3.792, 3.493, 4.018]], "Y": [[11.127, 10.831, 10.965], [1.974, 8.477, 2.678]]}}, "structure_relaxed_by_dft": {"cubic_cell_side_angstrom": 11.254, "positions_angstrom": {"Hf": [[9.781, 2.297, 9.278], [7.079, 5.015, 0.455], [0.502, 1.758, 6.289], [10.013, 6.179, 1.825], [3.63, 10.781, 0.741], [8.677, 10.053, 1.82], [5.052, 8.475, 10.74], [8.932, 7.158, 6.749], [0.222, 2.991, 0.664], [8.587, 2.337, 1.73], [3.896, 5.53, 10.597], [4.643, 6.608, 2.271], [2.188, 8.189, 9.164], [8.518, 0.539, 5.106], [8.585, 7.707, 10.386], [3.46, 3.066, 5.935], [0.664, 5.751, 10.534], [10.366, 8.626, 4.263], [7.541, 7.14, 3.164], [6.096, 1.498, 6.837], [10.49, 9.938, 7.807]], "La": [[2.804, 2.171, 9.449], [6.795, 9.446, 7.538], [6.565, 1.015, 10.63], [9.318, 3.714, 4.876], [6.933, 4.685, 8.178], [2.812, 10.443, 6.08], [0.826, 0.723, 3.052], [4.438, 2.68, 2.019], [5.407, 9.926, 3.754], [0.698, 4.89, 7.244], [4.028, 7.147, 5.78], [1.726, 4.672, 3.377]], "O": [[9.996, 0.271, 9.068], [9.773, 1.869, 0.048], [9.155, 9.491, 11.197], [5.459, 4.362, 10.131], [2.219, 6.942, 11.039], [6.501, 0.154, 5.377], [5.034, 9.24, 6.233], [1.907, 2.639, 1.786], [3.287, 9.111, 4.286], [0.25, 7.026, 3.259], [5.535, 10.303, 0.212], [0.843, 6.634, 8.754], [4.124, 7.142, 9.302], [10.957, 3.954, 10.029], [3.043, 6.572, 3.478], [9.064, 10.267, 3.906], [1.972, 2.818, 7.39], [5.261, 3.423, 6.895], [10.543, 2.698, 2.442], [10.389, 1.332, 4.934], [8.415, 7.814, 4.934], [10.395, 11.111, 1.748], [2.349, 4.363, 10.021], [0.681, 11.143, 7.008], [3.75, 4.965, 1.342], [6.721, 2.99, 0.966], [8.934, 4.368, 1.087], [8.984, 5.626, 3.484], [2.539, 8.41, 7.238], [2.06, 1.504, 5.033], [0.445, 5.003, 1.259], [7.881, 5.802, 9.954], [6.784, 8.549, 9.795], [10.544, 2.82, 7.503], [3.371, 9.596, 10.161], [8.069, 6.81, 1.057], [4.097, 1.155, 6.649], [6.996, 8.974, 2.406], [7.001, 6.86, 7.17], [7.907, 2.25, 6.294], [7.88, 2.707, 9.218], [1.024, 1.5, 10.616], [10.634, 8.364, 6.291], [6.223, 0.341, 8.416], [4.142, 1.326, 11.158], [10.397, 6.91, 11.126], [0.381, 3.815, 5.154], [6.364, 5.485, 2.405], [5.628, 7.37, 3.956], [5.447, 6.657, 0.31], [9.168, 8.306, 8.477], [1.712, 10.3, 1.234], [7.696, 0.5, 1.346], [4.063, 8.542, 1.547], [9.47, 5.306, 6.787], [0.703, 9.775, 4.017], [8.1, 2.024, 3.627], [9.463, 8.145, 2.469], [8.848, 10.557, 6.729], [0.556, 9.418, 9.334], [2.805, 5.041, 6.118], [4.085, 0.318, 2.528], [3.791, 3.49, 4.026]], "Y": [[11.11, 10.817, 10.971], [1.972, 8.474, 2.681]]}}, "run_times": ["melt and quench on the learned potential PET-MAD-S 1.6 (with VASP's single points, to correct its pressure), 6 runs (98 to 103 atoms): 11,601 to 18,518 s each on 4 vCPUs (AMD EPYC, Intel Xeon).", "r²SCAN+rVV10 relaxation in VASP, 6 runs (98 to 103 atoms): 521 to 3,084 s each on 16 vCPUs (AMD EPYC, Intel Xeon).", "r²SCAN response to a field in VASP, 4 runs (98 to 103 atoms): 2,465 to 4,354 s each on 16 vCPUs (AMD EPYC, Intel Xeon).", "r²SCAN+rVV10 force constants in VASP, 4 runs (98 to 103 atoms): 868 to 1,456 s each on 16 vCPUs (AMD EPYC, Intel Xeon).", "r²SCAN+rVV10 elastic constants in VASP, 6 runs (98 to 103 atoms): 1,735 to 5,189 s each on 16 vCPUs (AMD EPYC, Intel Xeon).", "HSE06 levels in VASP, 4 runs (98 to 103 atoms): 354 to 685 s each on 16 vCPUs (AMD EPYC, Intel Xeon).", "r²SCAN optical spectrum in VASP, 4 runs (98 to 103 atoms): 773 to 1,609 s each on 16 vCPUs (AMD EPYC, Intel Xeon).", "r²SCAN response to a field in VASP (again, by damped steps, as the Born charges had missed their sum rule) (103 atoms): 2,799 s on 16 vCPUs (Intel Xeon)."]}